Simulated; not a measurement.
{"material": "amorphous Si₅₇H₄₃ at 2.143 g/cm³", "family": "covalent amorphous films", "design": {"base": "Si", "second": "H", "second_percent": 43, "third": null, "third_percent": 0, "fourth": null, "fourth_percent": 0, "packing": 103}, "nominal_atomic_percent": {"H": 43.0, "Si": 57.0}, "method": "One cell of this glass, which learned potentials quenched from the melt and DFT then relaxed. One cell's values scatter about the glass's. Springs hindered gas molecules from forming while it was hot, and where there is Si they also hinder any O from bonding to C or H. The density is an input. So fast a quench leaves far more dangling bonds than a real film has, and the composition may really crystallise or unmix. VASP then calculated the cells in r²SCAN+rVV10 at one k-point, without spin. A cell counts as relaxed if no force is over 0.15 eV/Å. A learned potential proposes how the ions follow a strain or a field, and directions in which it slides are pinned. That can leave one cell's modulus a fifth too high. The moduli are Voigt's averages, an upper bound. Neighbours are counted within 0.4 Å of the sum of their covalent radii but not across four-membered rings, and their means are over the atoms other than hydrogen. The mean bond length averages each kind of bond's median, and leaves out bonds to hydrogen. The formation energy is from the elements' crystals and molecules, whose runs had their own cutoff and k-meshes, with no correction. The electrons' responses are plain r²SCAN's. The spectrum is of independent electrons on a finer mesh, with the empty bands raised by HSE06's shift. The index is at 633 nm, from ε∞ in a finite field, with that spectrum's dispersion. A defect's absorption can pull a cell's index below √ε∞.", "check_against_measurements": {"summary": "Against measurements on deposited films, at their measured densities, this method's mean error, and its root-mean-square error in a change, were: Young's modulus 15% high and 31% (9 cases, and 4 with no value); index 31% high and 76% (10 cases, and 7 with no value); dielectric constant κ 4% low and 23% (13 cases, and 1 with no value). Over amorphous materials of all sorts, they were 1% high and 2% for 50 bond lengths, and 1% high and 13% for 53 coordination numbers. The index did no better than predicting no change. No formation energy or thermal conductivity was compared.", "properties": {"Young's modulus": {"bar": "missed, with an error in a change of 31%, against a bar of 22% and 143% for predicting no change", "least_change_taken_as_resolved": "37%"}, "dielectric constant κ": {"bar": "missed, with an error in a change of 23%, against a bar of 15% and 40% for predicting no change", "least_change_taken_as_resolved": "27%"}, "mean bond length": {"bar": "missed, with an error in a change of 2.7% among films, against a bar of 2% and 22% for predicting no change", "least_change_taken_as_resolved": "4%"}, "mean coordination number": {"bar": "missed, with an error in a change of 13% (15% among films), against a bar of 10% and 69% for predicting no change", "least_change_taken_as_resolved": "17%"}}, "failed": {"refractive index": "an error in a change of 76%, against a bar of 3.5% and 18% for predicting no change"}}, "atoms_in_the_cell": {"H": 62, "Si": 82}, "density_g_per_cm3": 2.143, "youngs_modulus_gpa": 81.585, "mean_coordination": 4.012, "mean_bond_length_angstrom": 2.304, "formation_energy_ev_per_atom": 0.201, "pressure_gpa": 7.627, "bulk_modulus_gpa": 65.529, "shear_modulus_gpa": 31.561, "failures": [], "structure_from_the_learned_potential": {"cubic_cell_side_angstrom": 12.238, "positions_angstrom": {"H": [[6.731, 4.75, 8.881], [2.05, 3.712, 2.616], [8.884, 4.686, 4.924], [1.989, 5.103, 6.204], [3.071, 8.131, 3.516], [5.899, 5.958, 7.005], [3.967, 9.123, 7.503], [4.956, 3.543, 0.442], [5.194, 1.521, 9.539], [3.639, 8.639, 9.997], [4.824, 4.997, 10.872], [1.478, 8.363, 9.164], [6.576, 7.169, 9.567], [6.931, 10.164, 6.879], [10.195, 3.355, 3.048], [3.832, 5.265, 5.147], [12.2, 9.175, 10.84], [4.701, 9.214, 1.595], [1.178, 7.332, 7.488], [1.774, 8.504, 11.621], [3.111, 5.182, 0.92], [9.139, 6.082, 11.207], [5.609, 10.885, 8.192], [3.298, 2.004, 7.987], [7.333, 1.067, 4.736], [2.72, 9.539, 1.599], [10.309, 4.766, 7.472], [0.804, 4.1, 9.543], [9.757, 6.679, 9.478], [0.361, 5.765, 2.219], [3.537, 10.207, 8.55], [1.757, 10.624, 5.05], [2.914, 9.996, 11.909], [0.11, 4.013, 3.679], [3.91, 7.757, 12.192], [6.026, 3.802, 7.17], [8.983, 4.826, 9.468], [7.56, 6.748, 5.848], [7.66, 11.307, 4.91], [5.644, 6.929, 4.983], [2.8, 5.16, 9.278], [2.448, 5.872, 3.373], [12.182, 7.578, 0.302], [11.322, 5.394, 0.258], [11.683, 7.34, 10.288], [11.23, 5.048, 10.556], [4.687, 3.699, 8.909], [10.251, 5.456, 2.807], [3.127, 3.136, 6.156], [4.653, 6.693, 8.912], [3.41, 11.344, 6.683], [6.436, 9.107, 5.221], [0.233, 5.892, 4.347], [0.269, 0.376, 5.266], [8.385, 3.759, 7.405], [7.221, 1.979, 8.078], [6.981, 0.278, 6.725], [5.663, 6.724, 11.173], [3.708, 5.126, 7.421], [10.514, 3.596, 8.705], [2.14, 7.295, 1.497], [9.053, 2.555, 5.266]], "Si": [[5.409, 10.02, 2.62], [0.428, 9.365, 9.448], [7.343, 8.167, 8.789], [0.717, 10.312, 6.095], [6.584, 10.311, 9.152], [6.68, 2.478, 11.079], [6.538, 6.461, 3.907], [2.867, 2.637, 11.297], [8.908, 0.334, 0.411], [7.521, 4.414, 4.396], [9.568, 8.985, 11.763], [0.067, 3.152, 4.881], [4.781, 3.599, 10.383], [5.051, 9.481, 4.849], [11.519, 5.604, 7.581], [3.973, 3.786, 5.121], [4.465, 0.96, 8.371], [3.648, 1.068, 2.331], [8.803, 11.711, 2.495], [5.706, 0.954, 6.393], [1.116, 2.681, 9.845], [9.784, 11.142, 11.121], [3.805, 8.195, 6.35], [1.198, 1.181, 4.383], [8.367, 5.828, 0.202], [1.046, 11.538, 9.403], [7.351, 9.102, 0.175], [7.251, 3.18, 2.464], [9.661, 6.541, 1.987], [1.697, 10.312, 2.321], [8.039, 3.603, 0.32], [2.757, 11.852, 3.812], [0.064, 7.328, 4.673], [9.931, 2.387, 0.217], [0.895, 4.234, 6.683], [11.079, 8.14, 1.12], [0.85, 11.91, 0.844], [8.094, 10.457, 6.036], [5.621, 0.061, 2.103], [8.09, 4.895, 8.301], [10.584, 0.068, 3.746], [0.697, 0.092, 7.311], [1.516, 8.128, 6.274], [12.2, 1.015, 2.446], [10.81, 0.912, 7.218], [9.475, 8.123, 9.642], [8.35, 7.791, 3.385], [11.147, 10.28, 4.598], [6.073, 3.21, 5.817], [3.387, 3.198, 3.015], [7.307, 1.014, 3.26], [8.326, 6.88, 7.108], [7.964, 1.662, 9.32], [1.612, 2.204, 7.662], [11.17, 2.982, 1.987], [10.171, 2.199, 8.988], [0.085, 4.783, 1.153], [12.162, 8.985, 3.003], [8.451, 11.631, 9.298], [10.367, 1.873, 5.204], [4.299, 11.555, 5.501], [3.821, 11.09, 11.515], [10.612, 7.483, 6.485], [6.401, 7.019, 0.178], [11.9, 11.971, 11.141], [5.161, 4.013, 1.838], [6.626, 0.465, 0.013], [9.724, 11.158, 7.472], [6.043, 10.669, 11.343], [4.562, 6.32, 7.487], [2.093, 4.549, 0.044], [2.84, 0.686, 0.262], [9.39, 8.863, 5.082], [10.825, 9.185, 8.081], [3.062, 6.973, 2.6], [11.449, 1.923, 10.828], [2.082, 5.856, 10.371], [2.972, 7.856, 11.057], [7.654, 9.696, 2.347], [12.078, 5.999, 9.806], [3.312, 11.443, 9.324], [5.219, 6.311, 2.02]]}}, "structure_relaxed_by_dft": {"cubic_cell_side_angstrom": 12.238, "positions_angstrom": {"H": [[6.7, 4.714, 8.9], [2.059, 3.724, 2.603], [8.902, 4.703, 4.941], [2.054, 5.115, 6.301], [3.118, 8.11, 3.545], [5.931, 5.956, 7.003], [4.035, 9.122, 7.505], [4.993, 3.527, 0.412], [5.133, 1.486, 9.618], [3.642, 8.631, 10.009], [4.821, 5.028, 10.831], [1.434, 8.298, 9.185], [6.575, 7.123, 9.574], [6.94, 10.17, 6.844], [10.186, 3.36, 3.06], [3.857, 5.274, 5.122], [12.147, 9.168, 10.856], [4.744, 9.19, 1.57], [1.195, 7.31, 7.477], [1.763, 8.52, 11.624], [3.145, 5.22, 0.885], [9.142, 6.143, 11.192], [5.574, 10.867, 8.172], [3.31, 2.002, 8.022], [7.231, 1.145, 4.717], [2.78, 9.568, 1.645], [10.329, 4.723, 7.452], [0.791, 4.082, 9.559], [9.756, 6.692, 9.466], [0.398, 5.809, 2.241], [3.498, 10.168, 8.517], [1.781, 10.657, 5.083], [2.932, 10.005, 11.974], [0.132, 4.021, 3.687], [3.899, 7.712, 12.192], [6.006, 3.844, 7.179], [8.955, 4.809, 9.516], [7.558, 6.749, 5.868], [7.684, 11.418, 4.908], [5.617, 6.925, 4.965], [2.782, 5.139, 9.271], [2.475, 5.836, 3.357], [12.195, 7.575, 0.297], [11.341, 5.418, 0.272], [11.645, 7.274, 10.394], [11.202, 4.957, 10.56], [4.701, 3.672, 8.861], [10.273, 5.47, 2.791], [3.123, 3.128, 6.115], [4.621, 6.719, 8.886], [3.407, 11.351, 6.674], [6.444, 9.089, 5.206], [0.275, 5.895, 4.375], [0.258, 0.375, 5.288], [8.391, 3.726, 7.443], [7.204, 1.992, 8.083], [6.978, 0.271, 6.774], [5.653, 6.725, 11.159], [3.713, 5.129, 7.389], [10.497, 3.583, 8.753], [2.136, 7.324, 1.5], [9.061, 2.55, 5.234]], "Si": [[5.398, 10.034, 2.605], [0.397, 9.321, 9.458], [7.334, 8.119, 8.786], [0.707, 10.314, 6.091], [6.565, 10.264, 9.109], [6.657, 2.477, 11.09], [6.531, 6.452, 3.903], [2.88, 2.665, 11.293], [8.914, 0.343, 0.416], [7.539, 4.409, 4.411], [9.571, 8.993, 11.763], [0.111, 3.169, 4.901], [4.784, 3.623, 10.345], [5.064, 9.506, 4.846], [11.526, 5.591, 7.592], [3.99, 3.791, 5.099], [4.441, 0.926, 8.423], [3.616, 1.079, 2.327], [8.808, 11.726, 2.506], [5.713, 0.976, 6.447], [1.109, 2.661, 9.863], [9.753, 11.144, 11.102], [3.823, 8.206, 6.339], [1.164, 1.179, 4.386], [8.37, 5.856, 0.183], [1.033, 11.5, 9.39], [7.354, 9.115, 0.171], [7.285, 3.199, 2.447], [9.664, 6.557, 1.98], [1.719, 10.335, 2.326], [8.07, 3.619, 0.288], [2.736, 11.873, 3.834], [0.07, 7.333, 4.691], [9.964, 2.395, 0.229], [0.923, 4.262, 6.718], [11.089, 8.145, 1.113], [0.865, 11.92, 0.829], [8.094, 10.5, 5.993], [5.599, 0.089, 2.085], [8.067, 4.867, 8.333], [10.608, 0.079, 3.732], [0.672, 0.092, 7.311], [1.529, 8.143, 6.284], [12.21, 1.039, 2.423], [10.783, 0.927, 7.239], [9.465, 8.136, 9.631], [8.338, 7.794, 3.377], [11.153, 10.282, 4.577], [6.076, 3.218, 5.841], [3.406, 3.223, 2.983], [7.292, 1.03, 3.241], [8.342, 6.834, 7.125], [7.931, 1.639, 9.326], [1.627, 2.195, 7.668], [11.181, 3.015, 2.007], [10.136, 2.186, 9.019], [0.104, 4.817, 1.181], [12.199, 8.973, 2.99], [8.41, 11.607, 9.271], [10.388, 1.884, 5.21], [4.309, 11.591, 5.506], [3.834, 11.077, 11.52], [10.582, 7.486, 6.444], [6.389, 7.029, 0.164], [11.889, 11.929, 11.134], [5.19, 4.01, 1.806], [6.628, 0.463, 0.004], [9.726, 11.158, 7.466], [6.063, 10.669, 11.302], [4.58, 6.319, 7.46], [2.097, 4.581, 0.041], [2.857, 0.699, 0.232], [9.373, 8.886, 5.075], [10.815, 9.171, 8.051], [3.058, 6.969, 2.6], [11.447, 1.882, 10.832], [2.045, 5.851, 10.346], [2.955, 7.844, 11.059], [7.65, 9.712, 2.352], [12.028, 5.958, 9.834], [3.292, 11.386, 9.33], [5.212, 6.308, 2.0]]}}, "run_times": ["melt and quenches on learned NEPs in LAMMPS, and an anneal on PET-MAD-S 1.6, 6 runs (144 to 145 atoms): 6,146 to 6,542 s each on 4 vCPUs (AMD EPYC).", "r²SCAN+rVV10 relaxation in VASP, 6 runs (144 to 145 atoms): 300 to 966 s each on 16 vCPUs (AMD EPYC, Intel Xeon).", "r²SCAN response to a field in VASP, with no result, 2 runs: 35 to 64 s each on 16 vCPUs (AMD EPYC, Intel Xeon).", "r²SCAN+rVV10 elastic constants in VASP, 6 runs (144 to 145 atoms): 503 to 1,052 s each on 16 vCPUs (AMD EPYC, Intel Xeon).", "HSE06 levels in VASP, 4 runs (144 atoms): 67 to 96 s each on 16 vCPUs (AMD EPYC).", "r²SCAN optical spectrum in VASP, 4 runs (144 atoms): 235 to 437 s each on 16 vCPUs (AMD EPYC, Intel Xeon).", "r²SCAN response to a field in VASP, 2 runs (144 atoms): 421 to 1,117 s each on 16 vCPUs (AMD EPYC, Intel Xeon).", "r²SCAN+rVV10 force constants in VASP, 2 runs (144 atoms): 391 to 628 s each on 16 vCPUs (AMD EPYC, Intel Xeon)."]}